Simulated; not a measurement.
{"formula": "Hf6CO", "space_group": "P-31c", "property": "plasma frequency and Fermi velocity", "method": {"name": "r²SCAN", "program": "The DFT code and BoltzTraP2 26.3.1", "known_error": "In our tests on 28 metals, its plasma frequencies missed the measured ones by 13% in the median and were mostly too high, most of all in the magnets Fe and FeSn, at 1.7 and 2.6 times the measured."}, "notes": ["BoltzTraP2 interpolated the bands from 261 irreducible k-points. The sums over the Fermi surface are at 300 K, without spin–orbit coupling. The plasma frequency is Drude's, unscreened. All electrons are taken to have one mean free path λ, which isn't calculated. Correlations that make electrons heavier are left out."], "structure": {"cell": {"a": 5.595, "c": 10.437}, "sites": [["Hf", "12i", 0.0093, 0.3307, 0.1236], ["C", "2b", 0, 0, 0], ["O", "2c", "1/3", "2/3", 0.25]], "relaxed_in": "r²SCAN", "starting_structure": "a calculated one from the Alexandria database"}, "values": {"plasma_frequency_eV": 1.77, "rms_fermi_velocity_1e5_m_per_s": 3.24, "resistivity_times_mean_free_path_1e-16_ohm_m2": 52.8, "lowest_plasma_frequency_eV": 1.53, "highest_plasma_frequency_eV": 2.18, "resistivity_times_mean_free_path_along_best_axis_1e-16_ohm_m2": 36.8, "resistivity_times_mean_free_path_along_worst_axis_1e-16_ohm_m2": 67.4}, "ground_state": {"method": "r²SCAN", "program": "dft", "energy_above_hull_meV_per_atom": 43, "magnetic_order": "none"}, "notes_on_the_results": {"notes": ["The plasma frequency is 1.53 eV in the ab plane and 2.18 along c, with a root mean square of 1.77. On their own k-mesh, these sums have 0.20 states per eV and atom at the Fermi level.", "The resistivity times λ is 67.4 × 10⁻¹⁶ Ω m² in the ab plane and 36.8 along c, with a harmonic mean of 52.8."]}, "run_times": {"this_property": ["r²SCAN single point with band energies, 5 runs (16 atoms, 196 k-points): from 13 s (bands at 44 k-points) to 53 s (bands at 320 k-points) on 16 vCPUs (AMD EPYC), summing to 3.0 min.", "BoltzTraP2, band interpolation and Boltzmann transport, 3 runs (16 atoms, 9 bands): from 3 s (44 irreducible k-points) to 4 s (261 irreducible k-points) on 4 vCPUs (AMD EPYC), summing to 10 s.", "Together these used 49 vCPU-minutes."]}}